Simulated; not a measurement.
{"formula": "Nb2Co2InBi", "space_group": "I-42d", "property": "spin–orbit splittings at the band edges", "method": {"name": "r²SCAN with spin–orbit coupling", "program": "dft", "known_error": "In our tests on 11 semiconductors with no atom heavier than tellurium, r²SCAN's split-off energies were typically 5% under the measured ones (in Carrier and Wei, arXiv:cond-mat/0403409), while its gaps are usually too narrow, and its spin splittings have had only one test against measurement (Sakano et al., arXiv:1205.3005)."}, "notes": ["The bands, and so the gap, were made self-consistent with spin–orbit coupling, with no atom moved.", "Coordinates of k are in the reciprocal axes of the conventional cell.", "The remaining notes are on the crystal's structure and ground state.", "r²SCAN puts the magnetic metals Cr, Fe and Co too low in energy beside many of their compounds, so one that has been made can seem unstable, most of all where that element is among its competing phases.", "In an intermetallic compound, boride, carbide or silicide of a transition metal, the gap in r²SCAN can be too wide as well as too narrow."], "structure": {"cell": {"a": 5.987, "c": 11.994}, "sites": [["Nb", "8c", 0, 0, 0.2446], ["Co", "8d", 0.2515, 0.25, 0.125], ["In", "4a", 0, 0, 0], ["Bi", "4b", 0, 0, 0.5]], "relaxed_in": "r²SCAN", "starting_structure": "a calculated one from the Open Quantum Materials Database"}, "values": {"r²SCAN_gap_without_the_coupling_eV": 0.92, "r²SCAN_gap_with_the_coupling_eV": 0.85, "valence_top_at": "Γ", "conduction_bottom_at": "near k = (0.02, 0, 0.98)", "valence_spin_splitting_meV": 0, "valence_spin_splitting_coefficient_α_eV_Å": "under 0.05", "conduction_spin_splitting_meV": 2}, "ground_state": {"method": "r²SCAN", "program": "dft", "energy_above_hull_meV_per_atom": 58, "magnetic_order": "none"}, "notes_on_the_results": {"notes": ["Without the coupling, neither edge is a threefold level that lies clear of the other bands, so no split-off energy is given.", "Spins at the valence edge: the band's two branches lie within 1 meV of each other. Near Γ they have no splitting that is linear in k, or one with a coefficient under 0.05 eV Å. The fit gives about 0.009, which is too small to be resolved here.", "Spins at the conduction edge: the band's two branches lie 1.5 meV apart. The edge lies 0.024 Å⁻¹ from the zone-boundary point k = (0, 0, 1), where time reversal makes them meet, and 2.3 meV lower than the band there. That is more than the splitting, so the edge has been moved by something else, and no linear coefficient describes it."]}, "run_times": {"this_property": ["r²SCAN+SOC single point with band energies (12 atoms, 75 k-points, with a search for the band edges over many further k-points): 39 s on 16 vCPUs (AMD EPYC)."]}}